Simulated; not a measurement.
{"formula": "SrPtCl6", "space_group": "C2/c", "property": "orbital make-up of the electronic states", "method": {"name": "r²SCAN+rVV10, with Löwdin's projections of the states", "program": "our DFT code", "known_error": "In our tests on 61 crystals, our DFT code and VASP agreed within 0.05 eV on a centre and 1 point on a share nine times in ten, but another choice of orbitals often changes a share by 10 to 60% of itself, and typically moves a centre by 0.1 eV, or by 0.3 for an early metal's d and 0.7 for a metal's p."}, "notes": ["Our DFT code projects the states on free atoms' orbitals, made orthogonal by Löwdin's method, and our own script averages over energy, so counts and shares are approximate.", "A shell's centre is the mean energy of the middle 80% of its filled states, over all its element's atoms, and its marks are the means around their 10% and 90% points. Its count includes its share of the bonds, so a formally empty shell has one too.", "Energies are from the valence-band top, and states are counted down to −12 eV, or −17 for Cl 3p. A shell may have gaps between its marks, so its centre is a mean and needn't be a level. Weight in a distant band can pull a mark far out, and the centre too.", "The shares of the highest filled and the lowest empty state are means over any states that are degenerate with them. Those within 0.3 eV can differ, since a flatter band nearby can outweigh that state.", "The rest of the states lies in shells that aren't named, such as most elements' outer s, or in no orbital, as between the atoms. Most metals' empty p shells aren't projected on, so their neighbours' counts and shares take in part of that weight.", "The empty d shell of Sr is projected on for the shares, and not for the counts.", "The d shell of Sr is wide enough to take in part of the neighbours' states, so its weight in the filled states can be too high.", "These states are calculated without spin–orbit coupling, which would split Pt 5d.", "The remaining notes are on the crystal's structure and ground state.", "In our tests on compounds of Rh, Ir, Pd, Pt or Au with oxygen or a halogen, the gap in r²SCAN+rVV10 was typically 30 to 50% narrower than HSE06's, which may itself be too wide."], "caution": "The crystal's structure or ground state is in some doubt; see the notes after the results.", "values": {"filled_shells": {"Pt 5d": {"electrons_per_atom": 8.0, "centre_eV": -3.55, "lower_mark_eV": -5.2, "upper_mark_eV": -0.4}, "Cl 3p": {"electrons_per_atom": 5.4, "centre_eV": -2.08, "lower_mark_eV": -4.8, "upper_mark_eV": -0.5}}, "shares_within_0.3_eV_of_the_valence_band_top_percent": {"Cl 3p": 73, "Pt 5d": 25, "Sr 4d": 1, "the rest": 1}, "shares_within_0.3_eV_of_the_conduction_band_bottom_percent": {"Cl 3p": 54, "Pt 5d": 39, "Sr 4d": 1, "the rest": 5}, "shares_of_the_highest_filled_state_percent": {"Cl 3p": 67, "Pt 5d": 31, "Sr 4d": 1, "the rest": 1}, "shares_of_the_lowest_empty_state_percent": {"Cl 3p": 52, "Pt 5d": 41, "Sr 4d": 1, "the rest": 6}}, "structure": {"cell": {"a": 9.388, "b": 8.352, "c": 10.149, "beta": 92.12}, "sites": [["Sr", "4e", 0, 0.5331, 0.25], ["Pt", "4c", 0.25, 0.25, 0], ["Cl", "8f", 0.02, 0.1827, 0.9256], ["Cl", "8f", 0.1876, 0.2232, 0.2192], ["Cl", "8f", 0.1856, 0.4811, 0.5014]], "relaxed_in": "r²SCAN+rVV10", "starting_structure": "a calculated one from the Alexandria database"}, "ground_state": {"method": "r²SCAN+rVV10", "program": "our DFT code", "energy_above_hull_meV_per_atom": 0, "magnetic_order": "none"}, "notes_on_the_results": {"notes": ["The remaining notes are on the crystal's structure and ground state.", "The crystal's relaxation moved far from the starting structure."]}, "run_times": {"this_property": ["Our DFT code, r²SCAN+rVV10 single point with density of states, 2 runs (16 atoms, 48 k-points, 486-point k-mesh for the density of states): 39 to 51 s each on 16 vCPUs (Intel Xeon).", "Of these, the runs added for the analysis of the shells (methods run: r²SCAN+rVV10) used 10 vCPU-minutes.", "Of these, the runs added for the analysis of the band edges (methods run: r²SCAN+rVV10) used 14 vCPU-minutes.", "A calculation may also rest on runs that weren't added for it."]}}